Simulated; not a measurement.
{"property": "the formation energy and dipole of a step, from a vicinal face", "crystal": "fcc Cu", "terrace": "(111)", "step": "the B step (close-packed, with a triangular microfacet)", "vicinal_face": "(331)", "PBEsol_sizes_ang": {"terraces' width": 5.1, "step's period": 2.52, "step's height": 2.06}, "series": ["The B step (close-packed, with a triangular microfacet) on Cu(111), by the terraces' width", "The B step (close-packed, with a triangular microfacet) between (111) terraces, on the (331) faces of fcc crystals, by the crystal"], "method": "Plane-wave PAW DFT in VASP 6.6.1, in r²SCAN+rVV10, PBEsol, RPBE and LDA, with the dataset Cu (made for PBE), a cutoff of 400 eV and 0.3 eV of first-order Methfessel–Paxton smearing, from which the energies are extrapolated to none. In rVV10, b is 11.95. PBEsol relaxed the atoms, keeping their symmetry, until no force passed 0.010 eV/Å, with rough real-space projectors and 56 k-points in the whole zone. Each method's energy is a single point on that structure, stretched to the method's own bulk lattice, on 280 k-points in PBEsol and as dense a mesh in the others. Each slab's energy includes a small correction for the truncation of its Ewald sum. The runs have no spin. There is no spin–orbit, zero-point or thermal term. No reconstruction was tried, though some real faces and edges have one.", "definitions": "A vicinal face is a regular staircase of terraces and steps, each one layer high. The step's energy is the face's energy less that of its terraces, for each period or length of step, so it includes the steps' interaction at this spacing. The terraces' part is read from a straight line through the energies of relaxed flat slabs of 4 to 13 layers, whose single points have 1936 k-points, at as many Cu atoms for the area projected on the terrace. That fit, and the mean that gives the terrace's work function, weight the thicker slabs more. The dipole is the fall in the work function from the flat terrace's, times the face's area for each period of step and the vacuum's permittivity, and is positive with its positive end outward. Each slab was cut from the bulk crystal with a centre of inversion, so that its two faces are alike, and no atom is held. Lengths are in Å, and atoms are listed from the outermost in. Neighbours are those within 3.03 Å as cut. An atom's move and the mean change in its distances to them are from the slab as cut. Its d centre is the mean energy of its filled d states, relative to the Fermi level.", "known_errors": "This method missed our check against 13 measured step energies, some of which are free energies at high temperature. r²SCAN+rVV10's median error was 17% (PBEsol 11%, LDA 14%, RPBE 41%), within our mark of 20%, but only 61% of clearly different pairs came in the right order, where we asked for 80%. Its eight values on Cu, Ag, Pt and Pb were all within 20%, and two on TiN(100) within 31%. On Nb(110) it was five times the measured value, whose surface probably held oxygen. Its dipoles were 28% under the measured one on Cu(111), and 76% under on Pt(111). In PBEsol tests, steps' energies on Cu(111), Cu(100), Ru(0001), Mo(110) and Ir(111) stayed within ±1.5% in slabs 16 to 24 Å thick. Al's were up to 17% higher at 18 Å than at 24 Å with a denser k-mesh and wider smearing, and their dipoles were up to 3.5 times as large, or of the other sign. From 24 to 36 Å, four of Al's then stayed within ±3%, though their dipoles still moved by 10 to 28%. One on Ir(110) varied by ±9% from 18 to 30 Å, one on Pb(100) by ±10% from 18 to 24 Å, and one on Pb(111) by ±13% from 18 to 36 Å. On wide terraces of Cu and Ag, a k-mesh 1.7 times as dense each way moved them by 1 to 3%. Relaxing in each method moved those on Cu, Ru, Mo and TiN(100) by at most 0.5%. None of 13 steps found a lower structure when shaken in a cell twice as long.", "step_energy_meV_per_period": {"r²SCAN+rVV10": 328, "PBEsol": 316, "RPBE": 234, "LDA": 339}, "step_energy_meV_per_ang": {"r²SCAN+rVV10": 130.0, "PBEsol": 125.3, "RPBE": 90.0, "LDA": 135.7}, "agreement": "The methods agree on its sign, and their range is 34% of their mean.", "changes_in_PBEsol's_energy_per_period_in_numerical_checks": {"a slab about 13 Å thick in place of 18": "-6 meV (2%)", "a k-mesh about 1.25 times as coarse each way": "-7 meV (2%)", "the two flat slabs of the nearest thicknesses in place of the line through all": "+0 meV (0%)"}, "vicinal_face's_surface_energy_J_per_m2": {"r²SCAN+rVV10": 2.068, "PBEsol": 1.86, "RPBE": 1.27, "LDA": 2.045}, "vicinal_face's_work_function_eV": {"r²SCAN+rVV10": 4.52, "PBEsol": 4.54, "RPBE": 4.24, "LDA": 4.81}, "step_dipole_debye_per_period": {"r²SCAN+rVV10": 0.147, "PBEsol": 0.139, "RPBE": 0.128, "LDA": 0.134}, "change_in_PBEsol's_dipole_on_the_thinner_slab": "-0.015 debye (11%)", "in_PBEsol": {"missing_neighbours_per_period_beyond_the_terraces'": 2.0, "estimate_from_the_terrace's_energy_and_square_roots_of_neighbour_counts_meV_per_period": 415, "fall_in_the_step's_energy_by_relaxation_meV_per_period": 34, "slab": {"face": "(331)", "atoms": {"Cu": 20}, "thickness_in_the_terrace's_layers": 8.6, "cell_ang": [[2.524, 0.0, 0.0], [1.262, 5.501, 0.0], [0.0, 0.0, 27.6]], "upper_face's_atoms_that_lack_neighbours": ["Cu at 0.63 2.74 21.45; 7 neighbours; moved by +0.00 -0.01 -0.13; bonds -1.8%; d centre -2.44 eV", "Cu at 1.89 0.73 20.74; 9 neighbours; moved by +0.00 +0.00 -0.02; bonds -0.6%; d centre -2.57 eV", "Cu at 1.89 4.24 19.96; 11 neighbours; moved by +0.00 +0.04 +0.01; bonds -0.4%; d centre -2.83 eV"]}}, "terrace's_surface_energy_J_per_m2": {"r²SCAN+rVV10": 1.822, "PBEsol": 1.613, "RPBE": 1.095, "LDA": 1.774}, "terrace's_work_function_eV": {"r²SCAN+rVV10": 4.92, "PBEsol": 4.92, "RPBE": 4.56, "LDA": 5.18}, "bulk_lattices_ang": {"r²SCAN+rVV10": {"a": 3.571}, "PBEsol": {"a": 3.57}, "RPBE": {"a": 3.677}, "LDA": {"a": 3.528}}, "run_times": ["r²SCAN+rVV10 fit of a bulk lattice, in VASP (1 atoms): 269 s on 16 vCPUs (AMD EPYC).", "PBEsol fit of a bulk lattice, in VASP (1 atoms): 50 s on 16 vCPUs (AMD EPYC).", "RPBE fit of a bulk lattice, in VASP (1 atoms): 55 s on 16 vCPUs (AMD EPYC).", "LDA fit of a bulk lattice, in VASP (1 atoms): 34 s on 16 vCPUs (AMD EPYC).", "PBEsol relaxation of a slab, in VASP, 12 runs (4 to 20 atoms): 33 to 450 s each on 16 vCPUs (AMD EPYC, Intel Xeon).", "r²SCAN+rVV10 single point of a slab, in VASP, 11 runs (4 to 20 atoms): 182 to 1,197 s each on 16 vCPUs (AMD EPYC, Intel Xeon).", "PBEsol single point of a slab, in VASP, 13 runs (4 to 20 atoms): 43 to 564 s each on 16 vCPUs (AMD EPYC, Intel Xeon).", "RPBE single point of a slab, in VASP, 11 runs (4 to 20 atoms): 32 to 554 s each on 16 vCPUs (AMD EPYC, Intel Xeon).", "LDA single point of a slab, in VASP, 11 runs (4 to 20 atoms): 43 to 507 s each on 16 vCPUs (AMD EPYC, Intel Xeon)."]}